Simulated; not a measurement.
{"formula": "Sb4Se3S3", "space_group": "Pmc2_1", "property": "pair of antisites", "of": {"defect": "S and Se on each other's sites", "charge": 0}, "method": {"name": "r²SCAN+rVV10 supercell, relaxed in a fixed cell", "program": "dft", "known_error": "It wasn't checked against measurement; in our tests larger cells changed it by up to 0.52 eV, and may change it by more where the two atoms aren't neighbours or leave their sites."}, "notes": ["Two nearby atoms of unlike elements, from among S and Se, were exchanged in a supercell of 60 atoms that repeats every 11.4 Å, and all atoms were relaxed in the fixed cell.", "Only the neutral defect was calculated, though in a crystal with a gap a charged one may cost less.", "An element's sites are numbered in the order in which the structure lists them.", "The values leave out spin–orbit coupling.", "The remaining notes are on the crystal's structure and ground state.", "Without spin–orbit coupling, a narrow gap in r²SCAN+rVV10 of a compound of Sb, Te, Hg or Tl can be too wide as well as too narrow."], "values": {"energy_to_exchange_two_nearby_atoms_eV": -0.01}, "structure": {"cell": {"a": 3.913, "b": 11.407, "c": 11.611}, "sites": [["Sb", "2a", 0, 0.0885, 0], ["Sb", "2a", 0, 0.2937, 0.3222], ["Sb", "2b", 0.5, 0.2098, 0.6225], ["Sb", "2b", 0.5, 0.4212, 0.9395], ["Se", "2a", 0, 0.049, 0.6869], ["Se", "2a", 0, 0.3815, 0.5285], ["Se", "2b", 0.5, 0.1233, 0.4152], ["S", "2a", 0, 0.3099, 0.8472], ["S", "2b", 0.5, 0.1968, 0.0932], ["S", "2b", 0.5, 0.4454, 0.2651]], "relaxed_in": "r²SCAN+rVV10", "starting_structure": "a calculated one from the Materials Project"}, "ground_state": {"method": "r²SCAN+rVV10", "program": "dft", "energy_above_hull_meV_per_atom": 7, "magnetic_order": "none"}, "notes_on_the_results": {"notes": ["The cheapest pair is S3–Se2 (3.91 Å), whose exchange takes −0.01 eV. Since that is below zero, the crystal is lower with some atoms exchanged than in this order.", "The mean distance to the atoms that were nearest to each site goes from 2.64 to 2.76 Å with Se on S3's site (3 Sb) and from 2.60 to 2.46 Å with S on Se2's site (1 Sb).", "The crystal's gap in r²SCAN+rVV10 is 1.15 eV, and the swap leaves no level deep in it, and no free electrons or holes.", "A learned potential (PET-OMat) gave DFT its first guesses, and found no other low minimum by pushing the atoms around this pair, leaving aside any in which it goes back. Also relaxed: S3–Se2 (3.70 Å), 0.01 eV higher; S1–Se2 (3.79 Å), 0.01 eV higher; S2–Se2 (5.25 Å), 0.01 eV higher; S2–Se2 (5.82 Å), 0.01 eV higher; S1–Se2 (4.10 Å), 0.02 eV higher; S3–Se3 (4.07 Å), 0.03 eV higher; S3–Se1 (6.04 Å), 0.03 eV higher; another S3–Se1 (6.04 Å), 0.03 eV higher; S2–Se3 (3.83 Å), 0.03 eV higher; S1–Se1 (3.51 Å), 0.04 eV higher; S1–Se3 (5.37 Å), 0.04 eV higher; S2–Se3 (4.19 Å), 0.04 eV higher; and 2 more. The relaxation kept any symmetry that the pair has, which may be all that stops its atoms from going back."]}, "run_times": {"this_property": ["The learned potential PET-OMat, relaxations of a supercell with an antisite pair (60 atoms, 15 defect positions): 34 s on 16 vCPUs (AMD EPYC).", "r²SCAN+rVV10 relaxation in a fixed cell, 15 runs (60 atoms, 4 k-points): from 30 s (5 steps) to 44 s (6 steps) on 16 vCPUs (AMD EPYC), summing to 9.2 min.", "r²SCAN+rVV10 single point, 43 runs: from 17 s (20 atoms, 81 k-points) to 1.8 min (60 atoms, 3×3×3 k-mesh) on 16 vCPUs, summing to 38 min.", "Together these used 13 vCPU-hours.", "Its runs, timed or not, include those on the perfect crystal."]}}